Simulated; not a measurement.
{"formula": "AgPtBr2F4", "space_group": "C2/m", "property": "plasma frequency and Fermi velocity", "method": {"name": "r²SCAN", "program": "The DFT code and BoltzTraP2 26.3.1", "known_error": "In our tests on 28 metals, its plasma frequencies missed the measured ones by 13% in the median and were mostly too high, most of all in the magnets Fe and FeSn, at 1.7 and 2.6 times the measured."}, "notes": ["BoltzTraP2 interpolated the bands from 1913 irreducible k-points. The sums over the Fermi surface are at 300 K, without spin–orbit coupling. The plasma frequency is Drude's, unscreened. All electrons are taken to have one mean free path λ, which isn't calculated. Correlations that make electrons heavier are left out."], "caution": "The crystal's structure or ground state is in some doubt; see the notes after the results.", "structure": {"cell": {"a": 9.854, "b": 6.213, "c": 5.298, "beta": 118.28}, "sites": [["Ag", "2a", 0, 0, 0], ["Pt", "2d", 0, 0.5, 0.5], ["Br", "4i", 0.2588, 0, 0.5248], ["F", "8j", 0.0806, 0.2749, 0.7919]], "relaxed_in": "r²SCAN", "starting_structure": "a calculated one, made by putting other elements into a structure from the Materials Project or the Crystallography Open Database and relaxing it with the learned potential PET-OMat"}, "values": {"plasma_frequency_eV": 2.32, "rms_fermi_velocity_1e5_m_per_s": 3.18, "resistivity_times_mean_free_path_1e-16_ohm_m2": 33.2, "lowest_plasma_frequency_eV": 0.59, "highest_plasma_frequency_eV": 3.8, "resistivity_times_mean_free_path_along_best_axis_1e-16_ohm_m2": 13.6, "resistivity_times_mean_free_path_along_worst_axis_1e-16_ohm_m2": 287}, "ground_state": {"method": "r²SCAN", "program": "dft", "energy_above_hull_meV_per_atom": 24, "magnetic_order": "none"}, "notes_on_the_results": {"notes": ["The plasma frequency is 3.80 eV along b, 1.18 at 4° from the normal to the bc plane and 0.59 at 4° from c, with a root mean square of 2.32. On their own k-mesh, these sums have 0.36 states per eV and atom at the Fermi level.", "The resistivity times λ is 13.6 × 10⁻¹⁶ Ω m² along b, 76.3 at 10° from the normal to the bc plane and 287 at 10° from c, with a harmonic mean of 33.2.", "The remaining notes are on the crystal's structure and ground state.", "The crystal's relaxation began in space group P-1 with 8 atoms in the primitive cell, and ended within 0.03 Å of the higher symmetry of space group C2/m.", "In our runs, under 1% of the halogen-rich crystals that began from a measured structure were metals without moments. So the real crystal may distort, split its valences or take moments, and have a gap, though HSE06 seldom opened one in such a metal's own structure."]}, "run_times": {"this_property": ["r²SCAN single point with band energies, 6 runs (8 atoms, 392 k-points): from 9 s (bands at 320 k-points) to 34 s (bands at 956 k-points) on 16 vCPUs, summing to 2.5 min.", "BoltzTraP2, band interpolation and Boltzmann transport, 3 runs (8 atoms, 3 bands): from 2 s (290 irreducible k-points) to 16 s (1,913 irreducible k-points) on 4 vCPUs (AMD EPYC), summing to 22 s.", "Together these used 41 vCPU-minutes."]}}